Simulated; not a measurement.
{"formula": "ZnBr2", "space_group": "I4_1/acd", "property": "relaxed structure and ground state", "method": {"name": "rev-vdW-DF2", "program": "VASP 6.6.1", "in_general": "The crystal is relaxed with density functional theory in VASP, a plane-wave PAW code, using rev-vdW-DF2, a nonlocal van der Waals functional, with spin. DFT starts from a learned potential's guess (PET-MAD or PET-OMat) where that lies near the starting structure, and from the starting structure too where the guess goes far. A few collinear magnetic orders are tried wherever a moment survives, and the relaxation keeps the starting symmetry unless such an order lowers it. All this is at 0 K, for perfectly ordered crystals, without zero-point energy, spin–orbit coupling or a Hubbard U. VASP gives the energies, forces and stresses, and our own optimiser moves the atoms and the cell, with the stress corrected for the finite cutoff."}, "structure": {"origin_choice": 2, "cell": {"a": 11.253, "c": 22.008}, "sites": [["Zn", "32g", 0.1167, 0.1244, 0.3128], ["Br", "16d", 0, 0.25, 0.0046], ["Br", "16e", 0.2453, 0, 0.25], ["Br", "32g", 0.0075, -0.003, 0.8755]], "relaxed_in": "rev-vdW-DF2", "starting_structure": "a measured one from the Crystallography Open Database", "before_relaxation": {"space_group": "I4_1/acd", "origin_choice": 2, "cell": {"a": 11.389, "c": 21.773}, "sites": [["Zn", "32g", 0.1112, 0.1243, 0.3123], ["Br", "16d", 0, 0.25, 0.0043], ["Br", "16e", 0.2366, 0, 0.25], ["Br", "32g", 0.0135, 0.0028, 0.8754]]}}, "values": {"volume_Å3_per_atom": 29.03, "density_g_per_cm3": 4.29, "formation_energy_eV_per_atom": -0.876, "band_gap_eV": 2.92, "least_direct_gap_eV": 2.92, "magnetic_order": "none"}, "measured": ["Measured at an unlisted temperature: a = 11.389 Å and c = 21.773 Å (Zeitschrift für Kristallographie 166, 189, 1984; COD 8104393). The relaxed volume is 1.3% smaller. In the measured cell, the relaxed fractional coordinates put every atom within 0.10 Å of its measured place."], "notes_on_the_results": {"notes": ["Relaxed ZnBr₂: space group I4_1/acd, 48 atoms in the primitive cell, 29.03 Å³ per atom, 4.29 g/cm³", "Neighbours: Zn has 4 Br (2 at 2.43 and 2 at 2.44 Å) [ZnBr₄ tetrahedron, angles 105 to 112°]. Br1 has 2 Zn at 2.43 Å (105° apart). Br2 has 2 Zn at 2.44 Å (107° apart). Br3 has 2 Zn at 2.43 and 2.44 Å (105° apart). The shortest Zn–Zn distance is 3.86 Å.", "DFT ends in this structure both from the starting structure and from a learned potential's guess.", "Formation energy: −0.876 eV per atom, from hcp Zn (space group P6_3/mmc) and solid Br₂ (space group Cmce).", "Magnetism: no moments survive from a start with parallel spins.", "Band gap (rev-vdW-DF2): 2.92 eV, direct, at Γ."]}, "run_times": {"this_calculation": ["The learned potential PET-MAD, first guess at the structure, which DFT may not use (48 atoms): 23 s on 4 vCPUs (AMD EPYC).", "VASP, rev-vdW-DF2 single point, 3 runs (48 atoms): from 6.2 min (9 k-points, spin-polarised, light settings) to 6.2 min (16 k-points) on 32 vCPUs (Intel Xeon), summing to 19 min.", "The learned potential PET-OMat, finite-difference Hessian to precondition DFT's relaxation, 2 runs (48 atoms): 10 to 13 s each on 4 vCPUs (AMD EPYC).", "VASP, rev-vdW-DF2 relaxation, 2 runs (48 atoms): 18 min (4 k-points, 3 steps) and 32 min (9 k-points, 8 steps) on 32 vCPUs.", "VASP, rev-vdW-DF2 single point with band energies (48 atoms, 9 k-points, bands at 23 k-points): 16 min on 32 vCPUs (Intel Xeon).", "Together these used 45 vCPU-hours."]}}